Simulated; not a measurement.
{"formula": "Cm6IrCl11", "space_group": "C2/m", "property": "electric field gradients and quadrupole couplings", "method": {"name": "r²SCAN+rVV10", "program": "dft", "known_error": "These runs use the DFT code's usual PAW data, as the ground state did."}, "notes": ["The gradients are for atoms at rest. Vzz is the tensor's principal value of largest size. A coupling is the size of eQVzz/h, for the isotope's tabulated quadrupole moment Q (Stone, IAEA, INDC(NDS)-0833, 2021). A site's number counts its element's sites in the structure's order.", "Spin–orbit coupling is left out, which can move the gradients at and beside Cm and Ir. In our tests it moved some heavy elements' by next to nothing, and Bi's in Bi₂Se₃ by over half.", "The gradients are those of the magnetic state, whose order, uneven filling of the orbitals or slight distortion can give a site a gradient or an asymmetry that the structure's symmetry forbids. Where it makes a site's atoms differ, the largest is given. An NQR line leaves out the hyperfine field of that order, which would split it.", "The remaining notes are on the crystal's structure and ground state.", "Nearly all the compounds of Cm from which the hull is built are copies of like elements' compounds, so a missing competing phase is likelier than usual.", "r²SCAN+rVV10 can choose the wrong magnetic order, or give one to a crystal that really has none."], "caution": "Some of these results are doubtful; see the notes after them.", "structure": {"cell": {"a": 10.248, "b": 12.466, "c": 7.204, "beta": 94.73}, "sites": [["Cm", "4i", 0.1949, 0, 0.2424], ["Cm", "8j", 0.1377, 0.1541, 0.7736], ["Ir", "2a", 0, 0, 0], ["Cl", "2c", 0, 0, 0.5], ["Cl", "4i", 0.3109, 0, 0.6305], ["Cl", "8j", 0.1225, 0.2196, 0.3625], ["Cl", "8j", 0.1499, 0.3576, 0.9402]], "relaxed_in": "r²SCAN+rVV10", "starting_structure": "a guess, made by putting other elements into another crystal's structure, with its cell estimated from like compounds, by learned potentials and a fit to DFT's volumes"}, "values": {"sites": {"Cm1": {"Vzz_1e21_V_per_m2": null}, "Cm2": {"Vzz_1e21_V_per_m2": null}, "Ir": {"Vzz_1e21_V_per_m2": 107, "asymmetry": 0.08, "Vzz_axis": "towards a neighbouring Cm", "isotope": "191Ir", "quadrupole_coupling_size_MHz": 2102, "highest_NQR_line_MHz": 1052}, "Cl1": {"Vzz_1e21_V_per_m2": 3.3, "asymmetry": 0.39, "isotope": "35Cl", "quadrupole_coupling_size_MHz": 6.52, "highest_NQR_line_MHz": 3.34}, "Cl2": {"Vzz_1e21_V_per_m2": -2.56, "asymmetry": 0.91, "isotope": "35Cl", "quadrupole_coupling_size_MHz": 5.07, "highest_NQR_line_MHz": 2.86}, "Cl3": {"Vzz_1e21_V_per_m2": 1.55, "asymmetry": 0.34, "isotope": "35Cl", "quadrupole_coupling_size_MHz": 3.07, "highest_NQR_line_MHz": 1.57}, "Cl4": {"Vzz_1e21_V_per_m2": -4.17, "asymmetry": 0.57, "isotope": "35Cl", "quadrupole_coupling_size_MHz": 8.24, "highest_NQR_line_MHz": 4.34}}}, "ground_state": {"method": "r²SCAN+rVV10", "program": "dft", "energy_above_hull_meV_per_atom": 18, "magnetic_order": "antiferromagnetic"}, "notes_on_the_results": {"notes": ["In 10²¹ V/m², Vzz comes out as +20.1 (asymmetry 0.45) at Cm1 and −16.7 (asymmetry 0.88) at Cm2. That isn't given as a value, since the f shell may be partly filled, and this calculation can't be relied on for which of its orbitals are filled.", "By Löwdin's projections in the DFT code, Ir's d orbitals hold 7.92 electrons, and dxy + dx²−y² − (dxz + dyz)/2 − dz² is +0.06, with z along the axis of Vzz. These counts move charge from anions to cations, so they compare only between sites with like neighbours, and to about 0.03 electron. A positive imbalance makes Vzz more positive, but uneven p orbitals, which aren't counted, often outweigh it.", "The gradient at Ir is less sure than the known error says.", "Where the asymmetry is near 1, Vzz's sign and axis say little.", "The remaining notes are on the crystal's structure and ground state.", "In rougher runs, whose k-points may differ, another magnetic order lies only 0.8 meV per Cm above the one that is given, and has a gap in r²SCAN+rVV10 that is about 0.3 eV narrower.", "The ground state's band edges weren't searched for again with spin–orbit coupling, so its gap with that may be too wide.", "At its size, the gap in r²SCAN+rVV10 is typically 20 to 40% too narrow, by our tests, and can be under half the real one."]}, "run_times": {"this_property": ["r²SCAN+rVV10 single point with electric field gradients (36 atoms, 48 k-points, spin-polarised): 90 s on 16 vCPUs (Intel Xeon).", "r²SCAN+rVV10 single point (36 atoms, 48 k-points, spin-polarised): 2.6 min on 16 vCPUs (Intel Xeon).", "Together these used 66 vCPU-minutes."]}}